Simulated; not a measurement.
{"formula": "FeCo6Pt12", "space_group": "R-3", "property": "relaxed structure and formation energy", "method": {"name": "r²SCAN", "program": "our DFT code", "known_error": "On magnetic metals in our tests, it missed measured formation enthalpies by 0.08 eV per atom and volumes by 2% on average. Its competing phases and elements may have used any of our builds. Put on one zero, their energies agreed within 0.13 meV per atom in nine of ten, but about one magnetic run in fifty ended in another state."}, "notes": ["A learned potential took the relaxation's first steps, and DFT finished it. No distortion of lower symmetry was looked for, except any that an order of spins or orbitals brings, so the crystal may be unstable against one.", "The values with spin–orbit coupling rest on a further run, with no atom moved and the spins started along c. All the others leave it out. In our tests on six compounds, our DFT code and VASP differed by 0.01 eV per atom on average in the coupling's effect on the formation energy.", "The hull is built from a list of measured and predicted phases of these elements, in the same method. Most of those were relaxed by a learned potential and then loosely by DFT, which in a few left the potential's cell as it was.", "In our tests the cohesive energies of 22 transition metals missed by 0.4 eV per atom on average, and a compound carries its elements' errors in proportion.", "The states at the Fermi level are averaged over about 0.1 eV.", "A label such as Pt1 counts that element's sites, in the structure's order.", "The formation energy is relative to ferromagnetic bcc Fe, ferromagnetic fcc Co (lower in r²SCAN than its usual form) and fcc Pt.", "Our list of phases has no other structure of this formula, so none was compared.", "r²SCAN puts the magnetic metals Cr, Fe and Co too low in energy beside many of their compounds, so one that has been made can seem unstable, most of all where that element is among its competing phases. In our tests, the formation energies of CoSb, Co₂P, Zr₂Co, HfCo₂, FeGe, FeSi and Cr₃Si lay about 0.1 to 0.2 eV per atom above measured ones, but those of Pt's alloys with Cr or Fe (CrPt₃, FePt, FePt₃ and Fe₃Pt) lay about as far below.", "r²SCAN can give a metal moments that are too large, or that the real one lacks, and can choose the wrong order."], "values": {"formation_energy_eV_per_atom": -0.142, "energy_above_hull_meV_per_atom": 43, "cohesive_energy_eV_per_atom": 5.47, "band_gap_eV": 0.0, "states_at_fermi_level_per_eV_per_atom": 0.79, "unenhanced_sommerfeld_coefficient_mJ_per_K2_per_mol_of_atoms": 1.87, "density_g_per_cm3": 17.13, "volume_Å3_per_atom": 14.04, "magnetic_order": "ferromagnetic", "kind_of_order_is_decided_in_this_method": true, "net_moment_μB_per_formula_unit": 19.82, "formation_energy_with_spin_orbit_eV_per_atom": -0.129, "band_gap_with_spin_orbit_eV": 0.0, "states_at_fermi_level_with_spin_orbit_per_eV_per_atom": 0.81, "dimensions_of_bonding": 3, "is_polar": false, "nearest_neighbours_Å": {"Co–Pt": 2.61, "Fe–Pt": 2.73}, "neighbours": {"Fe": "12 Pt (6 at 2.73 and 6 at 2.74 Å) [cuboctahedron]", "Co": "9 Pt at 2.61 to 2.82 Å and 3 Co (2 at 2.65 and 1 at 2.72 Å) [cuboctahedron]", "Pt1": "4 Co at 2.61 to 2.82 Å, 7 Pt at 2.67 to 2.77 Å and 1 Fe at 2.73 Å [cuboctahedron]", "Pt2": "5 Co at 2.66 to 2.76 Å, 6 Pt at 2.67 to 2.77 Å and 1 Fe at 2.74 Å [cuboctahedron]"}, "shortest_distances_of_other_pairs_Å": {"Fe–Co": 3.87}, "lowest_mixture_of_other_formulas": [{"formula": "FeCo5Pt12", "space_group": "Cmmm", "share_of_atoms": 0.884, "formation_energy_eV_per_atom": -0.19, "structure_is_by_analogy": true}, {"formula": "Co3Pt", "space_group": "P6_3/mmc", "share_of_atoms": 0.084, "formation_energy_eV_per_atom": -0.117, "structure_is_from": "the Materials Project"}, {"formula": "FeCo2Pt6", "space_group": "Fmmm", "share_of_atoms": 0.032, "formation_energy_eV_per_atom": -0.228, "structure_is_by_analogy": true}], "energy_above_that_mixture_meV_per_atom": 43}, "structure": {"cell": {"a": 11.804, "c": 6.63}, "sites": [["Fe", "3a", 0, 0, 0], ["Co", "18f", 0.0354, 0.2864, 0.3302], ["Pt", "18f", 0.0125, 0.1402, 0.6656], ["Pt", "18f", 0.0669, 0.5566, 0.6724]], "relaxed_in": "r²SCAN", "before_relaxation": {"source": "a calculated one from the Alexandria database", "space_group": "R-3", "cell": {"a": 11.861, "c": 6.663}, "sites": [["Fe", "3a", 0, 0, 0], ["Co", "18f", 0.0361, 0.2863, 0.3317], ["Pt", "18f", 0.0126, 0.1403, 0.6658], ["Pt", "18f", 0.0671, 0.5597, 0.6715]]}}, "run_times": {"relaxation_and_ground_state": ["The learned potential PET-OMat, first guess at the structure, which DFT may not use (19 atoms): 12 s on 4 vCPUs (AMD EPYC).", "Our DFT code, r²SCAN single point, 2 runs (19 atoms): 29 s (135 k-points, light settings) and 62 s (32 k-points, spin-polarised) on 4 vCPUs (Intel Xeon).", "Our DFT code, r²SCAN single point, 14 runs (spin-polarised): from 20 s (19 atoms, 135 k-points, light settings) to 6.7 min (76 atoms, 40 k-points, light settings) on 16 vCPUs, summing to 26 min.", "Our DFT code, r²SCAN relaxation, 2 runs (19 atoms, 175 k-points, spin-polarised): 62 s (5 steps) and 99 s (9 steps) on 16 vCPUs (Intel Xeon).", "Our DFT code, r²SCAN single point with band energies (19 atoms, 392 k-points, bands at 154 k-points, spin-polarised): 48 s on 16 vCPUs (AMD EPYC).", "Our DFT code, r²SCAN single point with density of states (19 atoms, 80 k-points, 640-point k-mesh for the density of states, spin-polarised): 34 s on 16 vCPUs (Intel Xeon).", "Our DFT code, r²SCAN+SOC single point with density of states (19 atoms, 80 k-points, 640-point k-mesh for the density of states): 2.8 min on 16 vCPUs (Intel Xeon).", "Together these used 9.0 vCPU-hours."]}}